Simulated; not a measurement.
{"formula": "CrRu5Ga4", "space_group": "P4/mmm", "property": "magnetic moments under pressure", "method": {"name": "r²SCAN, from cells of slightly less and more volume with the shape and atoms relaxed, at 0 K", "program": "dft", "known_error": "In our tests of r²SCAN on three strongly magnetic metals, the net moment's fall with pressure was within 12% of the measured one in two of them, but three times too small in YFe₂, and in 29 crystals whose d ln m/d ln V was 1 or more, another meta-GGA found no magnetic order in half, and typically differed by a factor of two in the rest."}, "notes": ["The remaining notes are on the crystal's structure and ground state.", "r²SCAN puts the magnetic metals Cr, Fe and Co too low in energy beside many of their compounds, so one that has been made can seem unstable, most of all where that element is among its competing phases.", "r²SCAN can give a metal moments that are too large, or that the real one lacks, and can choose the wrong order."], "values": {"log_moment_slope_with_log_volume": 3.49, "hydrostatic_bulk_modulus_GPa": 226}, "structure": {"cell": {"a": 2.985, "c": 15.029}, "sites": [["Cr", "1a", 0, 0, 0], ["Ru", "1d", 0.5, 0.5, 0.5], ["Ru", "2h", 0.5, 0.5, 0.0984], ["Ru", "2h", 0.5, 0.5, 0.2982], ["Ga", "2g", 0, 0, 0.2004], ["Ga", "2g", 0, 0, 0.3997]], "relaxed_in": "r²SCAN", "starting_structure": "a calculated one from the Alexandria database"}, "ground_state": {"method": "r²SCAN", "program": "dft", "energy_above_hull_meV_per_atom": 23, "magnetic_order": "antiferromagnetic"}, "notes_on_the_results": {"notes": ["With 2% less and more volume (steps of 0.02 in ln V), and the shape and atoms relaxed, in the same magnetic order, the pressure changes by +4.74 and −4.29 GPa, which is a bulk modulus of 226 GPa. Each 1% of volume changes a by 0.33% and c by 0.34%.", "The integral of the spin density's size, which is 0.31 μB per atom, changes by −6.73% when squeezed and by +7.25% when stretched, so d ln m/d ln V is 3.49."]}, "run_times": {"this_property": ["r²SCAN relaxation in a fixed cell, 5 runs (20 atoms, 324 k-points, spin-polarised): from 37 s to 2.8 min (both of those: 3 steps) on 16 vCPUs, summing to 7.0 min."]}}